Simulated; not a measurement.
{"formula": "Ho3Au3Sb4", "space_group": "I-43d", "property": "Mössbauer parameters", "of": {"nucleus": "121Sb"}, "method": {"name": "r²SCAN", "program": "our DFT code", "known_error": "In our tests its isomer shifts missed 16 measured ones by 0.5 mm/s on average, and its quadrupole couplings missed 83 measured ones of various elements, three of them Sb's, by 10% in the median."}, "notes": ["The parameters are for atoms at rest. Velocities are for the γ ray of 37.13 keV. The coupling is eQVzz, for the ground level's tabulated quadrupole moment Q of −543 mb (Stone, IAEA, INDC(NDS)-0833, 2021).", "The isomer shift is against InSb, from the density at the nucleus by a straight line that is fitted to the measured shifts of 16 sites. In our tests that line put InSb itself at +0.47 mm/s, and not at zero. How well it ranks similar crystals hasn't been tested. Any hyperfine field from the 4f moments of Ho is left out.", "Spin–orbit coupling is left out, which can move the gradients at and beside Au and Sb. In our tests it moved some heavy elements' by next to nothing, and Bi's in Bi₂Se₃ by over half.", "The remaining notes are on the crystal's structure and ground state.", "Ho is calculated as trivalent, with its 4f electrons held in the core, so their moment and levels are left out. Its PAW file is pslibrary's, regenerated with an added f projector that was set by agreement with VASP.", "The ground state's values with spin–orbit coupling are our DFT code's without it, plus the changes that VASP finds in r²SCAN, since our DFT code can't add it with our PAW files that hold 4f electrons in the core."], "caution": "The crystal's structure or ground state is in some doubt; see the notes after the results.", "structure": {"cell": {"a": 9.854}, "sites": [["Ho", "12a", 0.375, 0, 0.25], ["Au", "12b", 0.875, 0, 0.25], ["Sb", "16c", 0.0878, 0.0878, 0.0878]], "relaxed_in": "r²SCAN", "starting_structure": "a calculated one from the Materials Project"}, "values": {"sites": {"Sb": {"isomer_shift_mm_per_s": 0.48, "quadrupole_coupling_mm_per_s": 9.66, "Vzz_1e21_V_per_m2": -22.0, "asymmetry": 0, "Vzz_axis": "along ⟨111⟩"}}}, "ground_state": {"method": "r²SCAN", "program": "our DFT code", "energy_above_hull_meV_per_atom": 0, "magnetic_order_without_4f_moments": "none"}, "notes_on_the_results": {"notes": ["By Löwdin's projections, Sb's valence shell holds 1.65 s and 3.79 p electrons, of which the p orbital along the axis of Vzz holds 1.39 electrons, and the two across it 1.20 each on average. These counts move charge from anions to cations, so they compare only between sites with like neighbours, and to about 0.03 electron. In our tests an imbalance of under 0.2 electron followed the gradient poorly. In a few test crystals an s electron was worth about −19 mm/s of shift, and a p electron +1.", "The remaining notes are on the crystal's structure and ground state.", "Without spin–orbit coupling, a narrow gap in r²SCAN of a compound of Sb, Te, Hg or Tl can be too wide as well as too narrow."]}, "run_times": {"this_property": ["Our DFT code, r²SCAN single point with electric field gradients (20 atoms, 5×5×5 k-mesh): 41 s on 4 vCPUs (AMD EPYC).", "Our DFT code, r²SCAN single point (20 atoms, 5×5×5 k-mesh): 48 s on 4 vCPUs (AMD EPYC).", "Together these used 5.9 vCPU-minutes."]}}